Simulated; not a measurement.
{"formula": "Ag14SnGe", "space_group": "Amm2", "property": "plasma frequency and Fermi velocity", "method": {"name": "r²SCAN", "program": "The DFT code and BoltzTraP2 26.3.1", "known_error": "In our tests on 28 metals, its plasma frequencies missed the measured ones by 13% in the median and were mostly too high, most of all in the magnets Fe and FeSn, at 1.7 and 2.6 times the measured."}, "notes": ["BoltzTraP2 interpolated the bands from 6203 irreducible k-points. The sums over the Fermi surface are at 300 K, without spin–orbit coupling. The plasma frequency is Drude's, unscreened. All electrons are taken to have one mean free path λ, which isn't calculated. Correlations that make electrons heavier are left out.", "The remaining notes are on the crystal's structure and ground state.", "r²SCAN puts grey tin, the reference for Sn, about 0.1 eV per atom too far below white tin, the metal (against the real difference in Mehl et al., arXiv:2010.07168). So a metal's formation energy can be about 0.1 eV too high for each Sn atom, as our fit to measured intermetallics also finds, with a wide scatter. That changes its energy above the hull only where elemental Sn is a competing phase."], "structure": {"cell": {"a": 9.523, "b": 5.884, "c": 10.137}, "sites": [["Ag", "2a", 0, 0, 0], ["Ag", "2a", 0, 0, 0.5004], ["Ag", "4c", 0.2456, 0, 0.1662], ["Ag", "4c", 0.2495, 0, 0.6674], ["Ag", "4d", 0, 0.2491, 0.7494], ["Ag", "4e", 0.5, 0.2485, 0.0798], ["Ag", "8f", 0.2454, 0.2481, 0.9181], ["Sn", "2b", 0.5, 0, 0.3309], ["Ge", "2b", 0.5, 0, 0.8289]], "relaxed_in": "r²SCAN", "starting_structure": "a calculated one from the Alexandria database"}, "values": {"plasma_frequency_eV": 6.13, "rms_fermi_velocity_1e5_m_per_s": 9.59, "resistivity_times_mean_free_path_1e-16_ohm_m2": 13.6, "lowest_plasma_frequency_eV": 5.69, "highest_plasma_frequency_eV": 6.48, "resistivity_times_mean_free_path_along_best_axis_1e-16_ohm_m2": 12.6, "resistivity_times_mean_free_path_along_worst_axis_1e-16_ohm_m2": 15.2}, "ground_state": {"method": "r²SCAN", "program": "dft", "energy_above_hull_meV_per_atom": 51, "magnetic_order": "none"}, "notes_on_the_results": {"notes": ["The plasma frequency is 6.48 eV along a, 6.20 along b and 5.69 along c, with a root mean square of 6.13. On their own k-mesh, these sums have 0.28 states per eV and atom at the Fermi level.", "The resistivity times λ is 12.6 × 10⁻¹⁶ Ω m² along b, 13.3 along a and 15.2 along c, with a harmonic mean of 13.6."]}, "run_times": {"this_property": ["r²SCAN single point with band energies, 27 runs (16 atoms, 180 k-points): from 43 s (bands at 144 k-points) to 3.4 min (bands at 517 k-points) on 16 vCPUs (Intel Xeon), summing to 54 min.", "BoltzTraP2, band interpolation and Boltzmann transport, 5 runs (16 atoms, 6 bands): from 10 s (60 irreducible k-points) to 35 s (2,288 irreducible k-points) on 4 vCPUs (AMD EPYC), summing to 88 s.", "BoltzTraP2, band interpolation and Boltzmann transport (16 atoms, 6 bands, 6,203 irreducible k-points): 2.8 min on 32 vCPUs (AMD EPYC).", "Together these used 16 vCPU-hours."]}}